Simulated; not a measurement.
{"series": "Core levels after adsorption of compounds of Ta on bare W(110)", "what_changes": "the ligands", "about": "These values are gathered from the members' own records, and the series may have further members that aren't given here. A pair of members is compared in the methods that have both. The methods disagree on it if two put it in opposite orders, each by more than any stated margin, and it's otherwise too close to tell if one is within that margin. Signs are counted likewise. A percentage is null where the mean size is within the margin. Agreement between methods doesn't show that they're right.", "quantities": [{"quantity": "Ta 4f7/2 binding energy from the Fermi level, in eV", "methods_and_checks": ["Plane-wave PAW DFT in VASP 6.6.1, as the difference of total energies with and without a core hole, corrected on a surface for the hole's periodic images. Each functional takes the same structure, which r²SCAN+rVV10 in our DFT code relaxed, mostly from a learned potential's proposal. Each element's binding energies are tied to one measured line, so the functionals' agreement on their size shows little, and it's their changes between members that test them. The runs have a frozen core, and on our test molecules r²SCAN's 2p shifts of Al, Si, P and S were on average 6 to 7% larger than all-electron PySCF's, by up to 0.6 eV, and some metals' were off by as large a share or more. A small shift whose initial- and final-state parts nearly cancel can be off by a larger one. A member with unlike atoms of an element gives the sort that its note names. Unless the quantity names an element, that atom can be of another element from one member to the next, as the one that binds comes first. Outside metals each face has its own zero, its vacuum level, so a change of binding energy between faces includes that of their potentials, and spectra wouldn't show it as it stands. Members can differ in their site and coverage, and their own records have the known errors."], "members": [{"member": "TaCl5", "note": "4f7/2 of Ta in TaCl5, bonded to 5 Cl, and to 3 W of the surface; its own record has a doubt; its sort is unchecked against measurements", "r²SCAN": 23.85, "RPBE": 23.66, "PBEsol": 23.62}, {"member": "Ta(NMe2)5", "note": "4f7/2 of Ta in Ta(NMe2)5, bonded to 5 N, and to 3 W of the surface; its own record has a doubt; its sort is unchecked against measurements", "r²SCAN": 23.9, "RPBE": 23.68, "PBEsol": 23.61}], "agreement": {"margin": 0.1, "all methods": {"on_each_member's_sign": {"agree": 2, "disagree": 0}, "on_each_pair's_order": {"agree": 0, "disagree": 0, "too_close_to_tell": 1}}, "RPBE against r²SCAN": {"on_each_member's_sign": {"agree": 2, "disagree": 0}, "on_each_pair's_order": {"agree": 0, "disagree": 0, "too_close_to_tell": 1}, "mean_difference": -0.205, "mean_absolute_difference_as_percent_of_the_mean_size": 0.9, "mean_absolute_difference_in_changes_between_members_as_percent_of_their_mean_size": null}, "PBEsol against r²SCAN": {"on_each_member's_sign": {"agree": 2, "disagree": 0}, "on_each_pair's_order": {"agree": 0, "disagree": 0, "too_close_to_tell": 1}, "mean_difference": -0.26, "mean_absolute_difference_as_percent_of_the_mean_size": 1.1, "mean_absolute_difference_in_changes_between_members_as_percent_of_their_mean_size": null}}}, {"quantity": "shift of the named atom's line from the free molecule's, in eV", "methods_and_checks": ["Plane-wave PAW DFT in VASP 6.6.1, as the difference of total energies with and without a core hole, corrected on a surface for the hole's periodic images. Each functional takes the same structure, which r²SCAN+rVV10 in our DFT code relaxed, mostly from a learned potential's proposal. Each element's binding energies are tied to one measured line, so the functionals' agreement on their size shows little, and it's their changes between members that test them. The runs have a frozen core, and on our test molecules r²SCAN's 2p shifts of Al, Si, P and S were on average 6 to 7% larger than all-electron PySCF's, by up to 0.6 eV, and some metals' were off by as large a share or more. A small shift whose initial- and final-state parts nearly cancel can be off by a larger one. A member with unlike atoms of an element gives the sort that its note names. Unless the quantity names an element, that atom can be of another element from one member to the next, as the one that binds comes first. Outside metals each face has its own zero, its vacuum level, so a change of binding energy between faces includes that of their potentials, and spectra wouldn't show it as it stands. Members can differ in their site and coverage, and their own records have the known errors."], "members": [{"member": "TaCl5", "note": "4f7/2 of Ta in TaCl5, bonded to 5 Cl, and to 3 W of the surface; counted from free TaCl5's Ta bonded to 5 Cl; its own record has a doubt; its sort is unchecked against measurements", "r²SCAN": -5.08, "RPBE": -4.96, "PBEsol": -4.71}, {"member": "Ta(NMe2)5", "note": "4f7/2 of Ta in Ta(NMe2)5, bonded to 5 N, and to 3 W of the surface; counted from free Ta(NMe2)5's Ta bonded to 5 N; its own record has a doubt; its sort is unchecked against measurements", "r²SCAN": -0.56, "RPBE": -0.64, "PBEsol": -0.37}], "agreement": {"margin": 0.1, "all methods": {"on_each_member's_sign": {"agree": 2, "disagree": 0}, "on_each_pair's_order": {"agree": 1, "disagree": 0}}, "RPBE against r²SCAN": {"on_each_member's_sign": {"agree": 2, "disagree": 0}, "on_each_pair's_order": {"agree": 1, "disagree": 0}, "mean_difference": 0.02, "mean_absolute_difference_as_percent_of_the_mean_size": 3.5, "mean_absolute_difference_in_changes_between_members_as_percent_of_their_mean_size": 4.4}, "PBEsol against r²SCAN": {"on_each_member's_sign": {"agree": 2, "disagree": 0}, "on_each_pair's_order": {"agree": 1, "disagree": 0}, "mean_difference": 0.28, "mean_absolute_difference_as_percent_of_the_mean_size": 9.9, "mean_absolute_difference_in_changes_between_members_as_percent_of_their_mean_size": 4.0}}}, {"quantity": "shift from the substrate's own line, of a surface atom that the species has changed, in eV", "methods_and_checks": ["Plane-wave PAW DFT in VASP 6.6.1, as the difference of total energies with and without a core hole, corrected on a surface for the hole's periodic images. Each functional takes the same structure, which r²SCAN+rVV10 in our DFT code relaxed, mostly from a learned potential's proposal. Each element's binding energies are tied to one measured line, so the functionals' agreement on their size shows little, and it's their changes between members that test them. The runs have a frozen core, and on our test molecules r²SCAN's 2p shifts of Al, Si, P and S were on average 6 to 7% larger than all-electron PySCF's, by up to 0.6 eV, and some metals' were off by as large a share or more. A small shift whose initial- and final-state parts nearly cancel can be off by a larger one. A member with unlike atoms of an element gives the sort that its note names. Unless the quantity names an element, that atom can be of another element from one member to the next, as the one that binds comes first. Outside metals each face has its own zero, its vacuum level, so a change of binding energy between faces includes that of their potentials, and spectra wouldn't show it as it stands. Members can differ in their site and coverage, and their own records have the known errors."], "members": [{"member": "TaCl5", "note": "4f7/2 of surface W bonded to 10 W, and to Cl of the species; its own record has a doubt; its sort is unchecked against measurements", "r²SCAN": -0.12, "RPBE": -0.11, "PBEsol": -0.09}, {"member": "Ta(NMe2)5", "note": "4f7/2 of surface W bonded to 10 W, and to N and Ta of the species; its own record has a doubt; its sort is unchecked against measurements", "r²SCAN": -0.12, "RPBE": -0.11, "PBEsol": -0.11}], "agreement": {"margin": 0.1, "all methods": {"on_each_member's_sign": {"agree": 1, "disagree": 0, "too_close_to_tell": 1}, "on_each_pair's_order": {"agree": 0, "disagree": 0, "too_close_to_tell": 1}}, "RPBE against r²SCAN": {"on_each_member's_sign": {"agree": 2, "disagree": 0}, "on_each_pair's_order": {"agree": 0, "disagree": 0, "too_close_to_tell": 1}, "mean_difference": 0.01, "mean_absolute_difference_as_percent_of_the_mean_size": 8.3, "mean_absolute_difference_in_changes_between_members_as_percent_of_their_mean_size": null}, "PBEsol against r²SCAN": {"on_each_member's_sign": {"agree": 1, "disagree": 0, "too_close_to_tell": 1}, "on_each_pair's_order": {"agree": 0, "disagree": 0, "too_close_to_tell": 1}, "mean_difference": 0.02, "mean_absolute_difference_as_percent_of_the_mean_size": 16.7, "mean_absolute_difference_in_changes_between_members_as_percent_of_their_mean_size": null}}}]}